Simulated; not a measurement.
{"formula": "Sc6Ru7Al16", "space_group": "Fm-3m", "property": "electric field gradients and quadrupole couplings", "method": {"name": "r²SCAN", "program": "dft", "known_error": "In our tests on 74 crystals, 83 quadrupole couplings of various elements lay typically 10% from the measured ones, and within 25% four times in five, though small ones can be far off."}, "notes": ["The gradients are for atoms at rest. Vzz is the tensor's principal value of largest size. A coupling is the size of eQVzz/h, for the isotope's tabulated quadrupole moment Q (Stone, IAEA, INDC(NDS)-0833, 2021). A site's number counts its element's sites in the structure's order."], "caution": "Some of these results are doubtful; see the notes after them.", "values": {"sites": {"Sc": {"Vzz_1e21_V_per_m2": 5.19, "asymmetry": 0.0, "isotope": "45Sc", "quadrupole_coupling_size_MHz": 27.6, "highest_NQR_line_MHz": 5.92}, "Ru1": {"Vzz_1e21_V_per_m2": 0.0}, "Ru2": {"Vzz_1e21_V_per_m2": -2.85, "asymmetry": 0.97, "isotope": "101Ru", "quadrupole_coupling_size_MHz": 31.7, "highest_NQR_line_MHz": 8.43}, "Al1": {"Vzz_1e21_V_per_m2": 0.09, "asymmetry": 0.0, "Vzz_axis": "along ⟨111⟩ (towards a neighbouring Ru)", "isotope": "27Al", "quadrupole_coupling_size_MHz": 0.321, "highest_NQR_line_MHz": 0.096}, "Al2": {"Vzz_1e21_V_per_m2": 3.33, "asymmetry": 0.0, "Vzz_axis": "along ⟨111⟩", "isotope": "27Al", "quadrupole_coupling_size_MHz": 11.8, "highest_NQR_line_MHz": 3.54}}}, "structure": {"cell": {"a": 12.315}, "sites": [["Sc", "24e", 0.289, 0, 0], ["Ru", "4a", 0, 0, 0], ["Ru", "24d", 0, 0.25, 0.25], ["Al", "32f", 0.1205, 0.1205, 0.1205], ["Al", "32f", 0.3351, 0.3351, 0.3351]], "relaxed_in": "r²SCAN", "starting_structure": "a calculated one from the Materials Project"}, "ground_state": {"method": "r²SCAN", "program": "dft", "energy_above_hull_meV_per_atom": 11, "magnetic_order": "none"}, "notes_on_the_results": {"notes": ["At Al1, a coarser mesh of k-points changes the gradient by 19%.", "By Löwdin's projections, Al1's p orbital along the axis of Vzz holds 0.71 electrons, and the two across it 0.78 each on average; Al2's p orbital along the axis of Vzz holds 0.74 electrons, and the two across it 0.79 each on average. These counts move charge from anions to cations, so they compare only between sites with like neighbours, and to about 0.03 electron. In our tests an imbalance of under 0.2 electron followed the gradient poorly.", "At Sc and Ru2, a coarser mesh of k-points may change the gradient by up to a quarter, or by 0.04 × 10²¹ V/m² where it is small.", "Where the asymmetry is near 1, Vzz's sign and axis say little."]}, "run_times": {"this_property": ["r²SCAN single point with electric field gradients (29 atoms, 6×6×6 k-mesh): 9 s on 16 vCPUs (AMD EPYC).", "r²SCAN single point with electric field gradients (29 atoms, 5×5×5 k-mesh): 15 s on 4 vCPUs (AMD EPYC).", "r²SCAN single point (29 atoms, 6×6×6 k-mesh): 12 s on 16 vCPUs (AMD EPYC).", "Together these used 6.6 vCPU-minutes."]}}